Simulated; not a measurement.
{"formula": "PbIn2Br6", "space_group": "R3", "property": "band gap", "method": {"name": "HSE06, without phonons or spin–orbit coupling, but for the values that name the coupling", "program": "dft", "known_error": "In our tests on 31 oxides and halides of Zn, Cd, Ga, In, Ge, Sn or Sb, HSE06's gap was nearly always narrower than the measured one, by 0.55 eV on average."}, "notes": ["HSE06's band edges were sought on its k-mesh, at points where the ground state's bands lie at or near their edges, and where its own levels pointed to a narrower gap. So a place that symmetry doesn't fix is usually taken from those bands, and is only rough.", "The change that spin–orbit coupling makes to the gap is from HSE06 made self-consistent with it.", "In our tests on five halides of Tl or Pb, HSE06's gap with the coupling was 0.4 to 1.0 eV narrower than the measured one.", "Coordinates of k are in the reciprocal axes of the conventional cell."], "values": {"band_gap_eV": 2.71, "gap_type": "indirect", "valence_top_at": "near k = (0.06, 0.15, 1.46)", "conduction_bottom_at": "Γ", "least_direct_gap_eV": 3.24, "least_direct_gap_at": "zone-boundary point k = (0, 0, 1.5)", "band_gap_with_spin_orbit_eV": 2.67, "least_direct_gap_with_spin_orbit_eV": 2.83}, "structure": {"cell": {"a": 7.402, "c": 18.314}, "sites": [["Pb", "3a", 0, 0, 0], ["In", "3a", 0, 0, 0.2066], ["In", "3a", 0, 0, 0.4799], ["Br", "9b", 0.0016, 0.5893, 0.9517], ["Br", "9b", 0.1057, 0.3431, 0.7809]], "relaxed_in": "r²SCAN+rVV10", "starting_structure": "a calculated one from the Alexandria database"}, "ground_state": {"method": "r²SCAN+rVV10", "program": "dft", "energy_above_hull_meV_per_atom": 30, "band_gap_eV": 2.17, "band_gap_with_spin_orbit_eV": 2.14, "magnetic_order": "none"}, "run_times": {"this_property": ["HSE06 single point with band energies, 2 runs (9 atoms): 20 s (16 k-points, bands at 2 k-points) and 23 s (3×3×3 k-mesh, bands at 5 k-points) on 16 vCPUs (Intel Xeon).", "HSE06+SOC single point with band energies (9 atoms, 16 k-points, bands at 2 k-points): 5.3 min on 16 vCPUs (Intel Xeon).", "Together these used 97 vCPU-minutes."]}}